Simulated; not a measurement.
{"formula": "GeSb", "space_group": "C2/m", "property": "electric field gradients and quadrupole couplings", "method": {"name": "r²SCAN+rVV10", "program": "dft", "known_error": "In our tests on 74 crystals, 83 quadrupole couplings of various elements lay typically 10% from the measured ones, and within 25% four times in five, though small ones can be far off."}, "notes": ["The gradients are for atoms at rest. Vzz is the tensor's principal value of largest size. A coupling is the size of eQVzz/h, for the isotope's tabulated quadrupole moment Q (Stone, IAEA, INDC(NDS)-0833, 2021). A site's number counts its element's sites in the structure's order.", "Spin–orbit coupling is left out, which can move the gradients at and beside Sb. In our tests it moved some heavy elements' by next to nothing, and Bi's in Bi₂Se₃ by over half."], "caution": "The crystal's structure or ground state is in some doubt; see the notes after the results.", "values": {"sites": {"Ge1": {"Vzz_1e21_V_per_m2": -3.03, "asymmetry": 0.56, "isotope": "73Ge", "quadrupole_coupling_size_MHz": 14.4, "highest_NQR_line_MHz": 2.33}, "Ge2": {"Vzz_1e21_V_per_m2": -1.58, "asymmetry": 0.42, "isotope": "73Ge", "quadrupole_coupling_size_MHz": 7.48, "highest_NQR_line_MHz": 1.23}, "Ge3": {"Vzz_1e21_V_per_m2": -2.32, "asymmetry": 0.29, "isotope": "73Ge", "quadrupole_coupling_size_MHz": 11.0, "highest_NQR_line_MHz": 1.82}, "Sb1": {"Vzz_1e21_V_per_m2": -13.0, "asymmetry": 0.11, "Vzz_axis": "along a", "isotope": "121Sb", "quadrupole_coupling_size_MHz": 171, "highest_NQR_line_MHz": 51.1}, "Sb2": {"Vzz_1e21_V_per_m2": -11.8, "asymmetry": 0.18, "Vzz_axis": "at 53° to its shortest bond (to Ge)", "isotope": "121Sb", "quadrupole_coupling_size_MHz": 155, "highest_NQR_line_MHz": 46.2}, "Sb3": {"Vzz_1e21_V_per_m2": -15.0, "asymmetry": 0.23, "Vzz_axis": "at 58° to its shortest bond (to Ge)", "isotope": "121Sb", "quadrupole_coupling_size_MHz": 198, "highest_NQR_line_MHz": 58.7}}}, "structure": {"cell": {"a": 16.386, "b": 4.131, "c": 10.156, "beta": 100.24}, "sites": [["Ge", "4i", 0.0643, 0, 0.0836], ["Ge", "4i", 0.2602, 0, 0.7117], ["Ge", "4i", 0.3724, 0, 0.5821], ["Sb", "4i", 0.0288, 0, 0.332], ["Sb", "4i", 0.3408, 0, 0.9622], ["Sb", "4i", 0.3441, 0, 0.316]], "relaxed_in": "r²SCAN+rVV10", "starting_structure": "a calculated one from the Alexandria database"}, "ground_state": {"method": "r²SCAN+rVV10", "program": "dft", "energy_above_hull_meV_per_atom": 53, "magnetic_order": "none"}, "notes_on_the_results": {"notes": ["By Löwdin's projections, Sb1's p orbital along the axis of Vzz holds 1.19 electrons, and the two across it 0.99 each on average; Sb2's p orbital along the axis of Vzz holds 1.18 electrons, and the two across it 0.99 each on average; Sb3's p orbital along the axis of Vzz holds 1.19 electrons, and the two across it 0.96 each on average. These counts move charge from anions to cations, so they compare only between sites with like neighbours, and to about 0.03 electron. In our tests such counts followed large changes of a gradient, but not always those of about 10%.", "The remaining notes are on the crystal's structure and ground state.", "Learned potentials relaxed some other structures of this formula and put them higher, and DFT didn't calculate them, so one may still be lower.", "In r²SCAN+rVV10, a gap as narrow as this crystal's is often half the real one, or less."]}, "run_times": {"this_property": ["r²SCAN+rVV10 single point with electric field gradients (12 atoms, 120 k-points): 12 s on 16 vCPUs (AMD EPYC).", "r²SCAN+rVV10 single point (12 atoms, 120 k-points): 19 s on 16 vCPUs (AMD EPYC).", "Together these used 8.3 vCPU-minutes."]}}